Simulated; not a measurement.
{"formula": "CePtSi", "space_group": "I4_1md", "property": "electron–phonon coupling and superconductivity", "method": {"name": "An attempt at harmonic phonons and their coupling to the electrons by linear response in r²SCAN, without spin–orbit coupling, and then at the isotropic Eliashberg equations, with an assumed μ* of 0.13, the conventional value (arXiv:cond-mat/9604124), which we take at the phonons' root mean square energy", "program": "dft", "known_error": "In our tests on 39 superconductors it gave 0.3 to 5.5 times the measured transition temperature, and typically 1.3 times, on 20 its λ was typically 1.5 times the value inferred from experiment, and a few metals that hardly superconduct, or don't, got transitions of up to 12 K, but no crystal in those tests has f electrons among its bands."}, "notes": ["The remaining notes are on the crystal's structure and ground state.", "r²SCAN leaves the 4f electron of trivalent Ce at the Fermi level, which can make an insulator a metal. A partly filled 4f shell has several states in r²SCAN, and a calculation can end in one that is up to 0.1 eV per atom above the lowest.", "r²SCAN can give a metal moments that are too large, or that the real one lacks, and can choose the wrong order."], "caution": "Some of these results are doubtful; see the notes after them.", "values": {"electron_phonon_coupling_lambda": null, "superconducting_temperature_K": null}, "structure": {"cell": {"a": 4.195, "c": 14.569}, "sites": [["Ce", "4a", 0, 0, 0], ["Pt", "4a", 0, 0, 0.4127], ["Si", "4a", 0, 0, 0.5799]], "relaxed_in": "r²SCAN", "starting_structure": "a calculated one from the Materials Project"}, "measured": ["The measured Sommerfeld coefficient is about 800 mJ/K² per mole of formula units, at a low temperature, from the heat capacity, on a polycrystal (Lee and Shelton, Physical Review B, 1987).", "A measured coefficient includes the enhancement of the electrons' mass by phonons and by spin fluctuations."], "ground_state": {"method": "r²SCAN", "program": "dft", "energy_above_hull_meV_per_atom": 0, "magnetic_order": "antiferromagnetic", "kind_of_order_is_decided_in_this_method": false}, "notes_on_the_results": {"notes": ["No value is given. The ground state has moments, which a run in PBEsol didn't keep, and this calculation is of the crystal without them.", "The run's numbers follow all the same. They may be far off.", "The DFT code relaxed the crystal again in r²SCAN, where its volume is 2.9% smaller and its cell's proportions change by 2%. Linear response gave its harmonic phonons and their coupling to the electrons, on a mesh that stands for a supercell 11 Å wide. The electrons' smearing of 0.4 eV, with which the phonons were calculated, can hide a weak charge-density wave. For the sums over the Fermi surface, the phonons and their coupling were interpolated onto a much denser mesh.", "Coupling: λ = 0.42, with 1.51 states per eV per atom at r²SCAN's Fermi level. The phonons that couple have a logarithmic mean of 11.3 meV and a root mean square of 15.0 meV, so λ⟨ω²⟩ = 94 meV². That product goes inversely as the mass of the atoms that move, so it weighs light atoms most, and compares the strength of scattering only between crystals of like masses. The highest phonon is 45.4 meV.", "Phonons under 11.0 meV give half of λ. By wavevector, the 44% of the zone that couples most strongly gives half. The three lowest of the 18 branches give 26%. By the atoms that move, Ce gives 0.16, Pt gives 0.16 and Si gives 0.09.", "Transition: the isotropic Eliashberg equations give 0.30 K with an assumed repulsion of μ* = 0.13 at the phonons' root mean square energy, 0.65 K with 0.10 and 0.12 K with 0.16. McMillan's formula gives 0.34 K, and Allen and Dynes's 0.35 K.", "The anisotropic equations, which let the gap vary over the Fermi surface as it can in a clean crystal, and follow the density of states away from the Fermi level, give 0.55 K. At a quarter of that temperature, the middle 90% of the states at the Fermi level have gaps of 0.030 to 0.112 meV, a spread of 118% of their mean. With a transition under 1 K, that spread is unsure, and isn't among the values.", "The coupling makes the electrons 1 + λ = 1.42 times as heavy, and with that their heat capacity over the temperature is γ = 15.18 mJ/(mol K²) per formula unit. The bands alone give a plasma energy of E = 2.0 eV and a Fermi speed of v = 0.15 × 10⁶ m/s, in the mean over directions. Without defects, the London penetration depth is then ħc√(1 + λ)/E = 115 nm. Mitrović's fit gives a superconducting gap of Δ = 0.0462 meV for the isotropic transition, and so a coherence length of ħv/(πΔ(1 + λ)) = 473 nm.", "With an eighth of the points on the mesh for the Fermi surface, λ comes out within 1%, and the transition within 0.1 K. The full mesh's density of states is within 3% of the converged one. The phonons' own mesh wasn't refined. The phonons were calculated directly at none of the wavevectors that would double the primitive cell, so an instability there could be missed.", "r²SCAN treats the f electrons of Ce as ordinary band electrons, which is wrong where they are nearly localised. Their repulsion, which is left out, makes them heavier, and can break pairs or bind them without phonons, so the real heat capacity and transition may be quite different. Spin–orbit coupling is left out, which may matter with Ce and Pt.", "The remaining notes are on the crystal's structure and ground state.", "The magnetic order is undecided, since the lowest states are too close to rank with confidence."]}, "run_times": {"this_property": ["r²SCAN single point, 2 runs (6 atoms): 7 s (64 k-points) and 19 s (800 k-points) on 4 vCPUs (Intel Xeon).", "r²SCAN relaxation (6 atoms, 400 k-points, 6 steps): 23 s on 4 vCPUs (Intel Xeon).", "r²SCAN DFPT electron–phonon coupling with its ground state, Boltzmann resistivity and Eliashberg equations (6 atoms, 243 k-points, 9-point q-mesh, 4,608-point fine k- and q-mesh): 59 min on 16 vCPUs (Intel Xeon).", "Together these used 16 vCPU-hours."]}}